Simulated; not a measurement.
{"property": "capture of carriers at a defect's level", "host": "wurtzite ZnO", "formula": "ZnO", "space_group": "P6_3mc", "defect": "Cu on a site of Zn next to N on a site of O", "symbol": "Cu_Zn–N_O", "level": "(+3/+2)", "series": ["Capture at the levels of Cu_Zn–N_O in wurtzite ZnO", "Capture at the (+3/+2) level of Cu_Zn in wurtzite ZnO, alone and with a neighbouring defect", "Capture at the (+3/+2) level of N_O in wurtzite ZnO, alone and with a neighbouring defect"], "method": "Every value is calculated by DFT, and not measured, in our plane-wave PAW DFT code. Each is under its method's name: the screened hybrid HSE06; DD-r²SCAN, which is r²SCAN with a share of 1/ε∞ = 0.229 of unscreened exact exchange; the middle-range hybrid HISS; or plain r²SCAN, whose gap is too narrow. The cell has 140 sites, on r²SCAN's lattice, with one mean-value k-point and smooth cutoffs centred on 510 eV (HSE06 and HISS) and 540 eV (DD-r²SCAN and r²SCAN). Each charge's start came from a search of many sites, shapes and spins in r²SCAN and HSE06, on an earlier build. HSE06 relaxed those starts. To find two states that a downhill path joins, one charge's structure is then given the other charge and relaxed. Each method relaxed both states at those spins, and followed each along the line through the minima, with closed shells kept unpolarised. Lower electronic states were searched for at both minima's structures, and not at the other points. The points take a looser SCF tolerance than the default, which moved a test's energy by under 0.2 meV. Where the carrier leaves its orbital on the defect, the difference of the two curves is extended as a straight line. Levels have Kumagai and Oba's correction (Phys. Rev. B 89, 195205), and count from that method's own band edges. The ions beyond the cell are added, as a second vibration that a point charge displaces, to the relaxation energies, Huang–Rhys factors, light, barriers and cross-sections. Cross-sections follow Alkauskas, Yan and Van de Walle (Phys. Rev. B 90, 075202), on each method's anharmonic curves. All take HSE06's electron–phonon coupling with the bands within 26 meV of the edge, uncorrected for the cell's charge, and a point charge's Sommerfeld factor at HSE06's harmonic mean mass. That analysis is by our own code. There is no spin–orbit coupling, dispersion term, vibrational entropy or narrowing of the gap by vibrations.", "lab_check": {"result": "This kind missed most of the marks that were set before it was compared with measurements. Only its levels passed. The figures are HSE06's, mostly for Si, Ge and GaN, and no gate oxide or silicon nitride was checked.", "levels": "Passed in HSE06 and DD-r²SCAN, and missed in the other two. 55 of 57 were found, and missed by 0.13 eV on average (10% of the gap), and by up to 0.67. DD-r²SCAN's missed by 0.13, HISS's by 0.18 and r²SCAN's by 0.28. Differences within a host missed by 0.14 eV, which is 90% of their mean size, though those over 0.2 eV had the right sign in 93% of pairs. The only three in oxides (Ga₂O₃ and ZnO) were all about 0.4 eV too shallow (34 to 71% of their depth). HSE06's gaps of GaN and AlN are 8% too narrow, and the other hybrids' 5 to 16% too wide. Oxides' gaps may be further off.", "relaxation_energies": "Missed. 20 were too large by 0.17 eV on average (53% of the measured mean), as an offset and not a factor, and the other hybrids' were larger still. In GaN about 0.07 eV of that comes from how the measured ones are defined. Changes within a host were good to 28%, and those over 0.1 eV had the right sign in 96% of pairs. Ten phonon energies were 37% too low, largely as they leave out the ions beyond the cell.", "light": "Missed. All 16 energies were too low, by 0.45 eV on average (17%; DD-r²SCAN's missed by 12% and HISS's by 11%) and by up to 1.3 in ZnO, though changes over 0.2 eV within a host all had the right sign. Ten widths in GaN were within 11% on average, but their order was unreliable.", "cross_sections": "Missed badly. 30 of 44 got a value. The 16 that release under three times their relaxation energy were off by a median factor of 10, and by up to 10⁵. The other 14 were off by a median factor of about 6,000, and by up to 10¹⁰ or more, nearly all too low, as were all 7 at attractive centres.", "barriers": "Missed. The cross-sections' own had a value for only 11, which missed by 0.02 eV on average, or as much as their size. Of the 16 classical barriers on the curves, 8 were under 0.1 eV, and the rest were 0.12 to 2.3 eV. So a high barrier or a small cross-section here doesn't show that the real capture is slow."}, "known_error": "A random sample, of 69 levels of 25 defects, was repeated in HSE06 in a cell about twice as large, at one k-point. In gaps over 2 eV the levels moved by 0.3% of the gap on average, the relaxation energies by 1.5% of their mean and the barriers by 5% of theirs. In narrower gaps those were 1.3%, 7% and 27%, the last mostly in a few cases. Cross-sections typically moved under twofold, but at worst by over 10⁵ (in Ge). By the later, fuller set of those repeats, about one in nine distances between the minima, and one in seven Huang–Rhys factors, moved by 10% or more. Searching 26 crossings in all coordinates changed their barriers by about 20% of their mean, and lowered 5 by over 0.1 eV. In a small cell, VASP's HSE06 repeated 172 sums of the two relaxation energies to 0.3% of their mean in the wider gaps, and to 0.5% in the narrower. In one more it ended in another electronic state, and was 55% higher. A barrier that rests on an extended curve is rough. Searching 61 defects again, with three times the random moves, found a lower state at 7 of their 183 stable charges (4%).", "definitions": "Q is the mass-weighted distance along the straight line from the higher charge's minimum (x = 0) to the lower's (x = 1). A charge's relaxation energy is its energy at the other's structure above its own minimum. Its phonon energy is from the cell's curvature along Q about that minimum, and its Huang–Rhys factor counts the phonons in its relaxation. A barrier on the curves is the least classical energy at which the two states meet, with the carrier at its band's edge. Tunnelling or a crossing off the line can make a real activation energy far lower, and a repulsive centre's field adds to it. Marcus's is (released − λ)²/4λ, for the mean relaxation energy λ, where the two are within twofold. A capture is inverted if it releases more than the final charge's relaxation energy. Light's energies are vertical ones, between the level and that band's edge. They're given where they lie in the gap and both charges keep the carrier on the defect, and don't show that it glows. A width is at half height, for a Gaussian. It takes one vibration along the line for all those in the cell, and so is narrower than they would give wherever soft and stiff ones both take part. A cross-section is for direct capture by many phonons alone, into one final structure, and is the coefficient over √(3kT/m), with the density-of-states mass. It leaves out capture through excited or hydrogen-like states, other vibrations, Auger capture and light, so a real one can be far larger. The carrier is taken to be in its band, though many oxides trap holes by themselves. A host's atom between the sites, with an empty site beside it, has sometimes just swung aside by about 1 Å, with its bonds whole. A small v is a vacancy.", "notes_with_values_in_HSE06_unless_they_name_another_method": ["Some of these results are doubtful; see the notes after them."], "band_gap_eV": {"HSE06": 2.54, "DD-r²SCAN": 3.35, "HISS": 3.46, "r²SCAN": 1.26}, "level_above_valence_band_eV": {"HSE06": 0.56, "DD-r²SCAN": 1.0, "HISS": 1.02, "r²SCAN": -0.23}, "distance_between_the_minima_u½Å": {"HSE06": 4.37, "DD-r²SCAN": 4.54, "HISS": 4.4, "r²SCAN": 3.89}, "longest_move_of_an_atom_Å": {"HSE06": 0.31, "DD-r²SCAN": 0.33, "HISS": 0.32, "r²SCAN": 0.27}, "part_of_each_relaxation_energy_from_ions_beyond_the_cell_eV": 0.21, "states": [{"charge": 3, "net_spin_μB": 1, "structure_in_HSE06": "One N lies between the sites, with 1 O at 1.24 Å and 1 Cu at 1.89 Å. One Cu lies 0.85 Å from a 4-fold site of Zn, with 2 O at 1.80 Å and 1 N at 1.89 Å. A 4-fold site of O is empty, 1.79 Å from the N and 2.51 Å from the Cu. Those two atoms are 1.89 Å apart. Of the host's other atoms, these have drawn apart: Zn–O from 1.98 to 2.65 Å.", "relaxation_is_a_rough_one_from_an_extended_curve_in": "r²SCAN", "relaxation_energy_eV": {"HSE06": 1.06, "DD-r²SCAN": 1.17, "HISS": 1.25, "r²SCAN": 0.74}, "phonon_energy_meV": {"HSE06": 19, "DD-r²SCAN": 20, "HISS": 21, "r²SCAN": 18}, "Huang_Rhys_factor": {"HSE06": 47.0, "DD-r²SCAN": 51.0, "HISS": 53.0, "r²SCAN": 32.0}}, {"charge": 2, "net_spin_μB": 2, "structure_in_HSE06": "One N lies between the sites, with 1 O at 1.35 Å, 1 Cu at 1.87 Å and 1 Zn at 2.13 Å. One Cu lies 0.69 Å from a 4-fold site of Zn, with 2 O at 1.85 Å and 1 N at 1.87 Å. A 4-fold site of O is empty, 1.69 Å from the N and 2.35 Å from the Cu. Those two atoms are 1.87 Å apart.", "relaxation_energy_eV": {"HSE06": 1.09, "DD-r²SCAN": 1.13, "HISS": 1.11, "r²SCAN": 0.94}, "phonon_energy_meV": {"HSE06": 23, "DD-r²SCAN": 23, "HISS": 24, "r²SCAN": 23}, "Huang_Rhys_factor": {"HSE06": 41.0, "DD-r²SCAN": 43.0, "HISS": 41.0, "r²SCAN": 35.0}}], "electron_capture": {"reaction": "Cu_Zn–N_O(+3) + e⁻ → Cu_Zn–N_O(+2)", "centre": "attractive", "energy_released_eV": {"HSE06": 1.98, "DD-r²SCAN": 2.35, "HISS": 2.44, "r²SCAN": 1.49}, "barrier_rests_on_an_extended_curve_in": "HSE06, DD-r²SCAN and r²SCAN", "barrier_on_the_curves_eV": {"r²SCAN": 0.09}, "Marcus's_barrier_eV": {"HSE06": 0.19, "DD-r²SCAN": 0.31, "HISS": 0.33, "r²SCAN": 0.13}, "emitted_light_eV": {"HSE06": 0.89, "DD-r²SCAN": 1.22, "HISS": 1.33, "r²SCAN": 0.55}, "its_width_at_0_K_eV": {"HSE06": 0.4, "DD-r²SCAN": 0.39, "HISS": 0.39, "r²SCAN": 0.38}, "doubts_on_the_cross_section": "An attractive centre often captures much faster through its hydrogen-like states.", "direct_multiphonon_cross_section_at_300_K_cm²": {"HSE06": 2.3e-16, "DD-r²SCAN": 6.5e-19, "HISS": 6.1e-20, "r²SCAN": 8.6e-15}, "its_range_among_the_hybrids_in_decades": 3.6, "in_HSE06": {"coupling_eV_per_u½Å": 0.014, "coupling_taken_at": "Cu_Zn–N_O(+2)", "Sommerfeld_factor_at_300_K": 27.0, "coefficient_at_300_K_cm³_per_s": 5.4e-09, "cross_section_cm²": {"150 K": 5.7e-17, "450 K": 6.6e-16}, "its_activation_energy_near_300_K_eV": 0.07}}, "hole_capture": {"reaction": "Cu_Zn–N_O(+2) + h⁺ → Cu_Zn–N_O(+3)", "centre": "repulsive", "energy_released_eV": {"HSE06": 0.56, "DD-r²SCAN": 1.0, "HISS": 1.02, "r²SCAN": -0.23}, "barrier_on_the_curves_eV": {"HSE06": 0.07, "DD-r²SCAN": 0.01, "HISS": 0.01}, "Marcus's_barrier_eV": {"HSE06": 0.06, "DD-r²SCAN": 0.0, "HISS": 0.01, "r²SCAN": 0.34}, "absorbed_light_that_frees_the_carrier_eV": {"HSE06": 1.65, "DD-r²SCAN": 2.13, "HISS": 2.13, "r²SCAN": 0.71}, "doubts_on_the_cross_section": "A point charge overstates the repulsion of so heavy or weakly screened a carrier.", "direct_multiphonon_cross_section_at_300_K_cm²": {"HSE06": 4.2e-21, "r²SCAN": "under 1e-24"}, "in_HSE06": {"coupling_eV_per_u½Å": 0.046, "coupling_taken_at": "Cu_Zn–N_O(+2)", "Sommerfeld_factor_at_300_K": 7.1e-06, "coefficient_at_300_K_cm³_per_s": 3.8e-14, "cross_section_cm²": {"150 K": 2.8e-23, "450 K": 4e-20}, "its_activation_energy_near_300_K_eV": 0.16}}, "agreement_between_methods": {"the_level_lies": {"in the gap's lower half": "HSE06, DD-r²SCAN and HISS", "outside the gap": "r²SCAN"}, "the_lower_barrier_on_the_curves_is": {"the hole's": "HSE06, DD-r²SCAN and HISS", "the electron's": "r²SCAN"}, "the_electron's_capture_is": {"inverted": "HSE06, DD-r²SCAN, HISS and r²SCAN"}, "the_hole's_capture_is": {"not inverted": "HSE06, DD-r²SCAN, HISS and r²SCAN"}, "range_of_λ_among_the_hybrids_as_percent_of_its_mean": 9}, "atoms_in_HSE06": {"bonds_and_near_distances_that_change_most_Å_from_+3_to_+2": ["Zn1–N1 2.592 → 2.125", "Zn5–O1 2.256 → 2.109", "O1–Zn4 2.253 → 2.109", "O1–N1 1.236 → 1.350", "Zn1–O5 1.897 → 1.955", "O4–Zn1 1.898 → 1.953"], "columns": "atom | place at x = 0, in Å from the defect's middle | move to x = 1, in Å | moments at x = 0 and 1, in μB | Bader charges likewise", "nearest_atoms": ["N1 | 0.75 -0.44 -0.22 | 0.06 -0.04 0.16 | 0.93 0.89 | -0.01 -0.33", "Cu1 | -0.70 0.41 -1.09 | 0.10 -0.06 0.13 | -0.44 0.58 | 1.06 0.97", "O1 | 1.57 -0.91 -1.02 | 0.07 -0.04 0.01 | 0.50 0.25 | -0.66 -0.82", "O2 | -1.82 -0.98 -1.34 | -0.01 0.01 0.01 | -0.04 0.07 | -1.24 -1.26", "O3 | -0.07 2.08 -1.34 | -0.01 0.01 0.01 | -0.04 0.07 | -1.24 -1.26", "Zn1 | 1.89 -1.10 2.02 | -0.19 0.11 -0.21 | 0.03 0.04 | 1.29 1.28", "Zn2 | -2.04 -1.12 2.06 | 0.00 0.01 -0.02 | 0.00 0.00 | 1.27 1.26", "Zn3 | -0.05 2.34 2.07 | 0.00 -0.01 -0.03 | 0.00 0.00 | 1.27 1.26", "Zn4 | 3.48 0.20 -0.58 | -0.08 -0.07 -0.02 | 0.02 0.02 | 1.32 1.32", "Zn5 | 1.58 -3.12 -0.60 | 0.02 0.11 -0.01 | 0.02 0.02 | 1.32 1.32", "O4 | 1.58 -2.84 1.31 | 0.02 -0.04 0.02 | 0.01 0.01 | -1.29 -1.30", "O5 | 1.56 -0.90 3.87 | -0.02 0.01 -0.12 | 0.00 0.00 | -1.29 -1.29", "Zn6 | 1.54 -0.89 -3.67 | -0.01 0.01 0.28 | 0.01 0.01 | 1.30 1.31"]}, "curves_in_HSE06": {"columns": "x | Q in u½Å | the cell's energy in eV above its own minimum, of Cu_Zn–N_O(+3) | of Cu_Zn–N_O(+2). Brackets mark a point that the curve leaves out, as one charge's electrons are changing their state there or before it, and a dash one that wasn't obtained.", "points": ["-1.71 | -7.49 | 2.615 | –", "-1.27 | -5.54 | 1.406 | –", "-0.83 | -3.64 | 0.602 | (2.311)", "-0.40 | -1.77 | 0.141 | 1.616", "0.00 | 0.00 | 0.000 | 0.882", "0.25 | 1.09 | 0.054 | 0.525", "0.50 | 2.19 | 0.214 | 0.250", "0.75 | 3.28 | 0.481 | 0.068", "1.00 | 4.37 | 0.855 | 0.000", "1.37 | 5.98 | 1.599 | 0.188", "1.64 | 7.16 | 2.159 | 0.649", "1.89 | 8.26 | 2.947 | 1.459", "2.12 | 9.27 | 4.145 | 2.673"]}, "host_crystal": {"primitive_cell_Å": ["3.2354 0.0000 0.0000", "-1.6177 2.8020 0.0000", "0.0000 0.0000 5.2115"], "supercell_matrix": [[2, 4, -1], [1, -3, -1], [-4, -3, -1]], "nearest_image_Å": 12.4, "means_over_directions_in_r²SCAN": {"optical_permittivity": 4.36, "static_permittivity": 9.08, "mean_longitudinal_optical_phonon_meV": 70}, "masses_of_one_band_and_valley_in_HSE06": {"electron": {"density_of_states": 0.25, "harmonic_mean": 0.25}, "hole": {"density_of_states": 1.7, "harmonic_mean": 0.7}}}, "notes_on_the_results": {"notes_with_values_in_HSE06_unless_they_name_another_method": ["In Cu_Zn–N_O(+3), N has left its site.", "Cu_Zn–N_O(+3) has opposed moments, and may be a broken-symmetry stand-in for its true spin state.", "In Cu_Zn–N_O(+2), N has left its site.", "When the lowest Cu_Zn–N_O(+3) was given an electron, it relaxed to a state 0.24 eV above the lowest Cu_Zn–N_O(+2).", "In r²SCAN the level lies outside the gap, so one of the two charges would give up its carrier to a band."]}, "run_times": ["HSE06 relaxation and search for lower electronic states in our DFT code, 4 runs (140 atoms): 31 to 49 s each on one H100.", "HSE06 in our DFT code: both charges' relaxations, the points of both curves, and the searches for lower electronic states (140 atoms): 205 s on one H100.", "HSE06 relaxation of the perfect supercell, and band edges in the primitive cell, in our DFT code (140 atoms): 13 s on one H200.", "HSE06 electron–phonon couplings with the band edges in our DFT code (140 atoms): 137 s on one H100.", "DD-r²SCAN in our DFT code: both charges' relaxations, the points of both curves, and the searches for lower electronic states (140 atoms): 279 s on one H100.", "DD-r²SCAN relaxation of the perfect supercell, and band edges in the primitive cell, in our DFT code (140 atoms): 17 s on one H200.", "HISS in our DFT code: both charges' relaxations, the points of both curves, and the searches for lower electronic states (140 atoms): 379 s on one H100.", "HISS relaxation of the perfect supercell, and band edges in the primitive cell, in our DFT code (140 atoms): 26 s on one H200.", "r²SCAN in our DFT code: both charges' relaxations, the points of both curves, and the searches for lower electronic states (140 atoms): 1,398 s on 32 vCPUs (AMD EPYC 9755).", "r²SCAN relaxation of the perfect supercell, and band edges in the primitive cell, in our DFT code (140 atoms): 12 s on 32 vCPUs (AMD EPYC)."]}